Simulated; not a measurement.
{"formula": "Sr3PdGa3", "space_group": "C2/m", "property": "Bader charges", "method": {"name": "r²SCAN, with Bader's analysis of the density", "program": "our DFT code", "known_error": "In our tests on over 100 crystals, our DFT code's and VASP's mean charges of an element differed by 0.01 e in the median, and by about 0.3 e at most, in perchlorates, where our DFT code's match a calculation with all the electrons."}, "notes": ["Sites are numbered by element in the order of the structure's list, and are given only where an element's atoms differ by 0.05 e or more.", "A Bader charge is not an oxidation state: in a salt it's usually smaller, and in an alloy it also counts how the atoms share the space.", "Our own script averages the atoms' charges, and gives any maximum of the density on a bond between two like atoms of a non-metal or metalloid to those atoms.", "Electrons between the atoms, as in an electride, count as an atom's unless the density has a maximum there."], "values": {"mean_charges_e": {"Sr": 1.3, "Pd": -1.2, "Ga": -0.9}, "charges_of_unlike_sites_e": {"Sr1": 1.34, "Sr2": 1.27, "Sr3": 1.29, "Ga1": -0.26, "Ga2": -1.31, "Ga3": -1.12}, "mean_basin_volumes_Å3": {"Sr": 22.1, "Pd": 28.3, "Ga": 32.8}}, "structure": {"cell": {"a": 11.619, "b": 4.582, "c": 15.374, "beta": 109.51}, "sites": [["Sr", "4i", 0.0172, 0, 0.3859], ["Sr", "4i", 0.1095, 0, 0.9238], ["Sr", "4i", 0.2438, 0, 0.2317], ["Pd", "4i", 0.2681, 0, 0.6077], ["Ga", "4i", 0.3206, 0, 0.4568], ["Ga", "4i", 0.4058, 0, 0.9225], ["Ga", "4i", 0.4525, 0, 0.7641]], "relaxed_in": "r²SCAN", "starting_structure": "a calculated one from the Alexandria database"}, "ground_state": {"method": "r²SCAN", "program": "our DFT code", "energy_above_hull_meV_per_atom": 47, "magnetic_order": "none"}, "run_times": {"this_property": ["Our DFT code, r²SCAN single point with Bader charges (14 atoms, 288 k-points): 29 s on 16 vCPUs (AMD EPYC)."]}}